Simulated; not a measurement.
{"formula": "Sr2Fe2Si2C", "space_group": "C2/m", "property": "Bader charges", "method": {"name": "r²SCAN, with Bader's analysis of the density", "program": "our DFT code", "known_error": "In our tests on over 100 crystals, our DFT code's and VASP's mean charges of an element differed by 0.01 e in the median, and by about 0.3 e at most, in perchlorates, where our DFT code's match a calculation with all the electrons."}, "notes": ["A Bader charge is not an oxidation state: in a salt it's usually smaller, and in an alloy it also counts how the atoms share the space.", "Our own script averages the atoms' charges, and gives any maximum of the density on a bond between two like atoms of a non-metal or metalloid to those atoms.", "Electrons between the atoms, as in an electride, count as an atom's unless the density has a maximum there.", "The remaining notes are on the crystal's structure and ground state.", "r²SCAN puts the magnetic metals Cr, Fe and Co too low in energy beside many of their compounds, so one that has been made can seem unstable, most of all where that element is among its competing phases.", "r²SCAN can give a metal moments that are too large, or that the real one lacks, and can choose the wrong order."], "structure": {"cell": {"a": 11.116, "b": 4.065, "c": 7.305, "beta": 127.08}, "sites": [["Sr", "4i", 0.4416, 0, 0.6931], ["Fe", "4i", 0.1855, 0, 0.0775], ["Si", "4i", 0.2001, 0, 0.7766], ["C", "2a", 0, 0, 0]], "relaxed_in": "r²SCAN", "starting_structure": "a calculated one, made by putting other elements into a structure from the Materials Project or the Crystallography Open Database and relaxing it with the learned potential PET-OMat"}, "values": {"mean_charges_e": {"Sr": 1.37, "Fe": -0.13, "Si": -0.64, "C": -1.22}, "mean_basin_volumes_Å3": {"Sr": 18.7, "Fe": 15.0, "Si": 24.6, "C": 15.1}}, "ground_state": {"method": "r²SCAN", "program": "our DFT code", "energy_above_hull_meV_per_atom": 106, "magnetic_order": "antiferromagnetic"}, "run_times": {"this_property": ["Our DFT code, r²SCAN single point with Bader charges (7 atoms, 672 k-points, spin-polarised): 69 s on 16 vCPUs (AMD EPYC)."]}}